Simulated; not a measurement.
{"formula": "Sr2ZnRhO6", "space_group": "P2_1/c", "property": "relaxed structure and formation energy", "method": {"name": "r²SCAN", "program": "dft", "known_error": "On oxides and halides in our tests, it missed measured formation enthalpies by 0.07 eV per atom and volumes by 1% on average. Its competing phases and elements may have used any of our builds. Put on one zero, their energies agreed within 0.13 meV per atom in nine of ten, but about one magnetic run in fifty ended in another state."}, "notes": ["A learned potential took the relaxation's first steps, and DFT finished it. No distortion of lower symmetry was looked for, except any that an order of spins or orbitals brings, so the crystal may be unstable against one.", "The hull is built from a list of measured and predicted phases of these elements, in the same method. Most of those were relaxed by a learned potential and then loosely by DFT, which in a few left the potential's cell as it was.", "In our tests the cohesive energies of 22 transition metals missed by 0.4 eV per atom on average, and a compound carries its elements' errors in proportion.", "A label such as O1 counts that element's sites, in the structure's order.", "The formation energy is relative to fcc Sr (ferromagnetic in r²SCAN, unlike the real metal; the moments lower that metal by about 8 meV per Sr atom), hcp Zn, fcc Rh and O₂ molecules.", "Our list of phases has no other structure of this formula, so none was compared.", "Its gap is called direct or indirect in the zone of the magnetic cell, which is twice as large as the crystal's primitive cell and folds its bands.", "The calculation leaves out spin–orbit coupling, which is strong on Rh, and can change or remove the moments, and with them the order and any gap.", "r²SCAN can choose the wrong magnetic order, or give one to a crystal that really has none."], "caution": "Some of these results are doubtful; see the notes after them.", "values": {"formation_energy_eV_per_atom": -1.901, "energy_above_hull_meV_per_atom": 0, "cohesive_energy_eV_per_atom": 4.66, "band_gap_eV": 0.49, "gap_is_direct": true, "least_direct_gap_eV": 0.49, "density_g_per_cm3": 5.96, "volume_Å3_per_atom": 12.25, "magnetic_order": "antiferromagnetic", "kind_of_order_is_decided_in_this_method": true, "net_moment_μB_per_formula_unit": 0.0, "dimensions_of_bonding": 3, "is_polar": false, "nearest_neighbours_Å": {"Rh–O": 1.93, "Zn–O": 2.05, "Sr–O": 2.52}, "neighbours": {"Sr": "12 O at 2.52 to 3.16 Å [distorted SrO₁₂ cuboctahedron]", "Zn": "6 O (2 at 2.05 and 4 at 2.06 Å) [ZnO₆ octahedron]", "Rh": "6 O at 1.93 Å [RhO₆ octahedron]", "O1": "1 Rh at 1.93 Å, 1 Zn at 2.05 Å (Rh–O–Zn 163°) and 4 Sr at 2.52 to 3.08 Å", "O2": "1 Rh at 1.93 Å, 1 Zn at 2.06 Å (Rh–O–Zn 163°) and 4 Sr (3 at 2.54 to 2.78 and 1 at 3.15 Å)", "O3": "1 Rh at 1.93 Å, 1 Zn at 2.06 Å (Rh–O–Zn 163°) and 4 Sr (3 at 2.54 to 2.76 and 1 at 3.16 Å)"}, "shortest_distances_of_other_pairs_Å": {"Sr–Zn": 3.31, "Sr–Rh": 3.31, "Sr–Sr": 3.92, "Zn–Rh": 3.94}, "lowest_mixture_of_other_formulas": [{"formula": "SrRhO3", "space_group": "Cmcm", "share_of_atoms": 0.5, "formation_energy_eV_per_atom": -1.853, "structure_is_by_analogy": true}, {"formula": "SrO2", "space_group": "C2/c", "share_of_atoms": 0.3, "formation_energy_eV_per_atom": -2.097, "structure_is_from": "OQMD"}, {"formula": "ZnO", "space_group": "P6_3mc", "share_of_atoms": 0.2, "formation_energy_eV_per_atom": -1.636, "structure_is_from": "the Materials Project"}], "energy_above_that_mixture_meV_per_atom": -18}, "structure": {"cell": {"a": 5.596, "b": 5.562, "c": 9.65, "beta": 125.36}, "sites": [["Sr", "4e", 0.2528, 0.0212, 0.7498], ["Zn", "2a", 0, 0, 0], ["Rh", "2d", 0.5, 0, 0.5], ["O", "4e", 0.2047, 0.0048, 0.2582], ["O", "4e", 0.2622, 0.7168, 0.0281], ["O", "4e", 0.3124, 0.2314, 0.0275]], "relaxed_in": "r²SCAN", "before_relaxation": {"source": "a calculated one from the Alexandria database", "space_group": "P2_1/c", "cell": {"a": 5.662, "b": 5.672, "c": 9.776, "beta": 125.26}, "sites": [["Sr", "4e", 0.255, 0.0329, 0.7498], ["Zn", "2a", 0, 0, 0], ["Rh", "2d", 0.5, 0, 0.5], ["O", "4e", 0.1947, 0.0099, 0.2577], ["O", "4e", 0.2581, 0.7083, 0.0328], ["O", "4e", 0.3267, 0.2233, 0.033]]}}, "notes_on_the_results": {"notes": ["Through its 12 O, Sr shares faces with 6 Sr, 4 Zn and 4 Rh, and corners with 12 Sr. Through its 6 O, Zn shares faces with 8 Sr, and corners with 6 Rh. Through its 6 O, Rh shares faces with 8 Sr, and corners with 6 Zn.", "The SrO₂ in the mixture lies 9 meV per atom below a measured form, which is in space group I4/mmm (COD 1010114).", "Without a U, the gap in r²SCAN of a compound with moments on an open d shell can be several times too narrow."]}, "run_times": {"relaxation_and_ground_state": ["The learned potential PET-MAD, first guess at the structure, which DFT may not use (20 atoms): 11 s on 4 vCPUs (AMD EPYC).", "r²SCAN single point, 2 runs (20 atoms): 11 s (60 k-points, light settings) and 14 s (36 k-points, spin-polarised) on 4 vCPUs (AMD EPYC).", "r²SCAN single point, 13 runs (spin-polarised): from 7 s (20 atoms, 60 k-points, light settings) to 61 s (40 atoms, 96 k-points) on 16 vCPUs (AMD EPYC), summing to 4.0 min.", "r²SCAN relaxation (20 atoms, 72 k-points, spin-polarised, 5 steps): 23 s on 16 vCPUs (AMD EPYC).", "r²SCAN single point with band energies, 2 runs (40 atoms, 96 k-points, spin-polarised): 59 s (bands at 24 k-points) and 1.8 min (bands at 174 k-points) on 16 vCPUs (AMD EPYC).", "Together these used 2.0 vCPU-hours."]}}